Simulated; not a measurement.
{"formula": "Cs3Rb2KI6", "space_group": "C2/m", "property": "refractive index and optical absorption", "method": {"name": "r²SCAN+rVV10 by independent particles, moved to HSE06's gap, without excitons, local fields, phonons or spin–orbit coupling", "program": "dft", "known_error": "In our tests on 54 crystals with direct gaps over 1.2 eV, it missed the refractive index measured below the gap by 3% on average, while Abbe numbers were about a quarter too high, and absorption near the edge was often only half the measured."}, "notes": ["The onsets rest on HSE06's gap, which is too narrow in such halides, and leave out excitons, which lower a real edge and so take back part of that error. In our tests on five, that gap lay from 1.5 eV under the measured edge of absorption to 0.3 above it.", "The remaining notes are on the crystal's structure and ground state.", "The gap of a halide in r²SCAN+rVV10 is typically 25 to 35% too narrow, by our tests.", "With spin–orbit coupling a gap in r²SCAN+rVV10 is usually too narrow, so it needn't be nearer the real one than the gap without."], "caution": "Some of these results are doubtful; see the notes after them.", "structure": {"cell": {"a": 22.972, "b": 5.241, "c": 10.556, "beta": 103.82}, "sites": [["Cs", "2a", 0, 0, 0], ["Cs", "4i", 0.3319, 0, 0.6651], ["Rb", "4i", 0.3346, 0, 0.1678], ["K", "2c", 0, 0, 0.5], ["I", "4i", 0.1597, 0, 0.5898], ["I", "4i", 0.1704, 0, 0.0754], ["I", "4i", 0.498, 0, 0.2667]], "relaxed_in": "r²SCAN+rVV10", "starting_structure": "a calculated one from the Alexandria database"}, "values": {"refractive_index_at_long_wavelengths": 1.7, "electronic_permittivity": 2.9, "refractive_index_at_589_nm": 1.74, "birefringence_at_long_wavelengths": 0.003, "birefringence_at_589_nm": 0.004, "abbe_number": 27, "onset_of_direct_absorption_at_1_per_μm_eV": 4.95, "onset_above_band_gap_eV": 0.02, "onset_of_direct_absorption_at_10_per_μm_eV": 5.54, "direct_absorption_at_589_nm_per_μm": 0, "efficiency_of_an_ideal_solar_cell_0.5_μm_thick_by_direct_absorption_percent": 0.0}, "ground_state": {"method": "r²SCAN+rVV10", "program": "dft", "energy_above_hull_meV_per_atom": 25, "magnetic_order": "none"}, "notes_on_the_results": {"notes": ["Every transition is moved up by 0.52 eV, which makes the least direct gap 4.93 eV, as in HSE06. That is also its band gap.", "The transition across r²SCAN+rVV10's least direct gap, at Γ, is allowed: its Kane energy 2|p|²/m is 7.35 eV, as a mean over polarisations. That is summed over the 3 transitions within about 0.03 eV of the lowest.", "The polarisations' onsets lie close together: their spread, from where one reaches 1 per μm to where all do, is 0.01 eV.", "Up to 12 eV, the mean ε₂, smoothed by 0.1 eV, has peaks of 4.3 at 7.0 eV, 5.0 at 8.6 eV and 1.2 at 11.5 eV.", "Spin–orbit coupling, which is left out, narrows the least direct gap by 0.33 eV, and may move the onsets by as much."]}, "run_times": {"this_property": ["HSE06 single point with band energies (12 atoms, 10 k-points, bands at 5 k-points): 26 s on 16 vCPUs (Intel Xeon).", "r²SCAN+rVV10 single point with independent-particle optics (12 atoms, 36 k-points, 178 bands, k·p interpolation between the k-points): 2.0 min on 4 vCPUs (Intel Xeon).", "r²SCAN+rVV10 single point with independent-particle optics (12 atoms, 36 k-points, 1 k-point for the optics, 44 empty bands): 66 s on 4 vCPUs (Intel Xeon).", "Together these used 19 vCPU-minutes."]}}